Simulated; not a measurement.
{"formula": "MnZrNbO6", "space_group": "P4_2nm", "property": "magnetic ordering temperature, exchange couplings and magnons", "method": {"name": "r²SCAN+U (U = 1.7 eV on Mn) fit to collinear orders' energies, with a classical Monte Carlo", "program": "The DFT code and UppASD 6.0.2", "known_error": "On oxides and fluorides with a U it was mostly too low, and came within a quarter of the measured ordering temperature for 7 of 9 in our first test but only 1 of 11 in a second, where it gave 0.1 to 2 times the measured one, and it was far too high for a ferromagnetic iodide."}, "notes": ["These values belong to the calculated collinear order, which may well not be the real one, and another order would have others.", "The couplings are from the energies of collinear orders, with the relaxed crystal held. 14 runs were made, in cells of up to 36 atoms. The k-meshes have 24 to 75 points.", "The model leaves out anisotropy, which can hold a collinear order against a small gain.", "The Curie–Weiss temperature is much rougher than an ordering temperature, and can have the wrong sign where couplings compete.", "A coupling's neighbours are the number of such pairs that an atom of its first site has, on average.", "With the same couplings, quantum spins S would have mean-field and Curie–Weiss temperatures (S + 1)/S times as large as these classical ones.", "With a U the couplings and magnons may still be too strong. Classical spins order too low, which can hide that in the temperature.", "The remaining notes are on the crystal's structure and ground state.", "In our tests on oxides, the gap in r²SCAN with a U missed measured ones by 0.5 eV on average, and was about as often too wide as too narrow.", "r²SCAN+U can choose the wrong magnetic order, or give one to a crystal that really has none."], "caution": "Some of these results are doubtful; see the notes after them.", "values": {"neel_temperature_K": null, "mean_field_temperature_K": null, "curie_weiss_temperature_K": -30, "model_keeps_the_order": false, "magnon_bandwidth_meV": null, "mean_spins_with_what_they_induce_μB": {"Mn": 4.0}, "chief_couplings": [{"pair": "Mn–Mn", "distance_Å": 4.8, "neighbours": 4, "spins": "half opposed", "J_meV": -0.11}, {"pair": "Mn–Mn", "distance_Å": 5.72, "neighbours": 4, "spins": "half opposed", "J_meV": 0.6}, {"pair": "Mn–Mn", "distance_Å": 6.78, "neighbours": 2, "spins": "opposed", "J_meV": -4.83}, {"pair": "Mn–Mn", "distance_Å": 9.21, "neighbours": 2, "spins": "parallel", "J_meV": -0.06}]}, "structure": {"cell": {"a": 4.797, "c": 9.214}, "sites": [["Mn", "2a", 0, 0, 0], ["Zr", "2a", 0, 0, 0.3322], ["Nb", "2a", 0, 0, 0.6651], ["O", "4c", 0.1869, 0.1869, 0.8386], ["O", "4c", 0.1896, 0.1896, 0.5119], ["O", "4c", 0.1986, 0.1986, 0.1613]], "relaxed_in": "r²SCAN+U (U = 1.7 eV on Mn)", "starting_structure": "a calculated one from the Alexandria database"}, "ground_state": {"method": "r²SCAN+U", "program": "dft", "energy_above_hull_meV_per_atom": 55, "magnetic_order": "antiferromagnetic"}, "notes_on_the_results": {"notes": ["They are fitted to E = −Σ J e·e over pairs of unit vectors, so a positive J favours parallel spins. There are 5 couplings, out to 9.2 Å, which take in those of longer bonds. Of the couplings, 1 is too small to tell from none, and taken as none. The fit has no separate term for 3 bonds within that reach, the shortest at 6.78 Å, so their couplings are either missing or taken in by others. The fit misses the energies by 0.00 meV per spin, where those energies span 11 meV per spin.", "All of one atom's couplings add up to: Mn +9.55 meV. In such a sum each counts as positive where it favours this order. In the model, parallel spins lie 8.7 meV per spin above this order, with the structure held.", "Cooled in UppASD, the model ends in a spiral or canted state, 0.15 meV per spin below this order. That gain is 3.0% of the cooled state's energy. In that state the Mn–Mn pairs at 5.72 Å that are opposed in this order have a mean cosine of +0.06, and the Mn–Mn pairs at 5.72 Å that are parallel in this order have a mean cosine of +0.06.", "In a classical Monte Carlo (UppASD) the cooled state orders at 4.9 K, against 38 K in mean field. Since that state isn't the collinear order that was calculated, neither of its temperatures is given as a value. In one direction its order has next to no stiffness, since its layers or chains are hardly coupled or since couplings cancel, and a lone layer or chain of such spins never quite orders. So the Monte Carlo's figure is only an estimate: the temperature at which the order spreads across the finite sample that was simulated, or across one of its layers. Whether and where the real crystal orders would depend on its anisotropy and on quantum fluctuations, which are left out."]}, "run_times": {"this_property": ["r²SCAN+U single point, 5 runs (36 atoms, spin-polarised): from 19 s (24 k-points) to 27 s (32 k-points) on 16 vCPUs (AMD EPYC), summing to 1.9 min.", "r²SCAN+U single point, 9 runs (spin-polarised): from 18 s (18 atoms, 75 k-points) to 49 s (36 atoms, 24 k-points) on 4 vCPUs (AMD EPYC), summing to 5.8 min.", "UppASD, classical Heisenberg Monte Carlo temperature scan with the model's ground state (4 spins and 24 couplings per cell, supercells of some thousands of spins): 86 s on 16 vCPUs (AMD EPYC).", "Together these used 77 vCPU-minutes."]}}